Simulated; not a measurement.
{"material": "amorphous Ti₅₃Ta₃₆Al₁₁ oxide", "nominal_atomic_percent": {"Al": 3.52, "O": 68.0, "Ta": 11.52, "Ti": 16.96}, "how_its_cells_were_made": "The learned potential PET-MAD-S 1.6 cooled 6 melts of about 100 atoms (starting temperature 3700 to 4200 K) at 82 to 93 K/ps, with its pressure corrected to DFT's, to 45% of their starting temperature, and then to 300 K in a few ps. VASP, in r²SCAN+rVV10 without spin, then relaxed each glass's atoms and volume at 0 K. Springs kept the hot anions from pairing. So fast a quench leaves more disorder than a real glass has, and the composition may really crystallise or unmix.", "cell": "Number 3 of 6. One cell's values scatter about the glass's.", "atoms_in_the_cell": {"Al": 4, "O": 70, "Ta": 12, "Ti": 17}, "structure": {"method": "A learned potential's quench, last relaxed in r²SCAN+rVV10 by our DFT code.", "cubic_cell_side_angstrom": 10.864, "positions_angstrom": {"Al": [[1.96, 8.41, 9.76], [1.1, 2.53, 3.24], [6.18, 1.25, 4.32], [6.13, 10.08, 6.58]], "O": [[7.74, 0.42, 2.69], [1.27, 10.38, 9.21], [1.29, 1.23, 7.42], [1.14, 8.97, 0.38], [1.16, 4.29, 2.66], [4.83, 0.55, 3.34], [8.41, 8.16, 5.13], [6.21, 8.84, 3.27], [0.08, 1.5, 9.99], [0.65, 0.76, 3.45], [3.42, 4.87, 4.27], [10.08, 6.78, 6.42], [8.11, 6.79, 10.05], [10.12, 6.44, 1.15], [4.19, 7.66, 3.59], [1.16, 7.99, 8.25], [6.63, 2.81, 3.64], [5.35, 1.75, 5.81], [2.13, 7.04, 5.62], [7.0, 6.2, 4.08], [2.38, 6.52, 2.29], [4.64, 9.73, 5.73], [9.02, 1.73, 4.93], [9.33, 0.95, 7.7], [4.69, 6.89, 6.12], [9.54, 9.22, 7.87], [9.37, 9.37, 10.73], [0.59, 5.3, 8.81], [6.71, 8.5, 7.19], [8.49, 8.87, 2.13], [0.59, 9.98, 6.12], [4.0, 10.02, 1.5], [10.78, 4.11, 0.26], [3.27, 4.35, 0.49], [5.98, 2.41, 9.15], [6.53, 9.59, 0.11], [9.65, 10.21, 4.09], [7.31, 2.69, 7.16], [10.22, 2.75, 2.71], [2.93, 5.95, 7.92], [1.81, 3.14, 9.05], [3.71, 1.59, 10.65], [2.38, 6.74, 10.34], [8.77, 3.14, 9.31], [1.07, 2.66, 4.97], [5.28, 2.43, 1.43], [8.25, 4.22, 1.86], [7.25, 6.81, 1.49], [1.48, 4.87, 6.26], [5.58, 6.7, 9.13], [9.9, 0.38, 1.43], [8.65, 4.33, 5.48], [10.52, 3.31, 7.35], [6.99, 10.66, 5.09], [5.12, 5.12, 2.47], [7.75, 6.27, 7.0], [1.86, 0.64, 1.13], [6.23, 4.43, 0.14], [2.85, 2.5, 2.69], [0.53, 8.24, 3.68], [6.61, 0.15, 7.96], [9.82, 5.74, 3.63], [5.36, 4.69, 6.83], [4.98, 7.25, 0.85], [4.17, 4.07, 9.07], [7.84, 1.0, 10.55], [2.57, 9.55, 3.95], [3.63, 9.09, 9.63], [3.86, 1.39, 8.07], [3.35, 3.37, 6.58]], "Ta": [[8.14, 10.45, 0.9], [7.74, 1.44, 8.7], [10.06, 4.67, 2.03], [3.53, 5.34, 6.08], [2.5, 5.09, 9.57], [10.59, 3.32, 9.45], [0.47, 10.69, 0.25], [0.88, 6.5, 7.19], [3.0, 4.83, 2.37], [5.12, 2.77, 7.31], [3.75, 1.16, 1.7], [4.77, 8.96, 0.19]], "Ti": [[4.9, 3.17, 10.45], [4.48, 9.54, 4.0], [6.45, 3.8, 2.21], [8.65, 6.03, 4.95], [5.88, 6.95, 2.89], [8.52, 8.02, 6.99], [9.54, 1.1, 3.31], [8.98, 2.83, 6.35], [2.36, 1.28, 8.95], [7.94, 9.45, 3.88], [8.88, 7.57, 0.69], [2.22, 7.63, 3.85], [5.98, 6.61, 7.34], [0.68, 9.96, 4.31], [6.48, 6.23, 10.67], [1.43, 2.99, 6.59], [10.83, 10.57, 7.68]]}}, "density": {"method": "The volume that VASP's r²SCAN+rVV10 gave after the learned potential's quench.", "known_error": "It was 4% from the measured density (root mean square) in 45 oxide glasses and dense films.", "g_per_cm3": 5.46}, "thermal_conductivity": {"method": "Calculated by the harmonic theory of Allen and Feldman, in r²SCAN+rVV10 without spin, by our plane-wave PAW DFT code. That relaxed the cell's atoms again at its volume, to 0.003 eV/Å, and found its force constants by perturbation theory, at 500 eV and Γ. They were interpolated to 4×4×4 wavevectors, with the long-ranged forces of the Born charges. A mode's diffusivity sums its couplings to the others by the heat flux, and we gave that sum's delta function a Gaussian's standard deviation of 1.2 meV, which is four spacings of the lower half of the modes. The modes have Bose–Einstein statistics, and the structure is frozen at every temperature. Anharmonicity, the long free paths of sound waves, any electrons' heat and a film's interfaces are left out.", "known_error": "It usually reads low, and it failed its check on films. For about 55 bulk oxide glasses at room temperature, it gave a median 0.8 of the measured value, and 0.65 to 1.1 for eight in ten. About a quarter of those were measured as diffusivities, which we multiplied by our own heat capacities. For 19 oxide and nitride films the median was 0.8 too, but that range was 0.5 to 1.6, and it predicted the changes between one laboratory's films no better than assuming none. In–Zn and In–Ga–Zn oxides read 0.45 to 0.75, and no oxide of Hf or Zr could be checked. Other temperatures are nearly unchecked, and the cold values can be much lower still, as Si₃N₄'s was at 100 K.", "at_300_k_w_per_m_k": 0.915, "along_x_y_and_z_at_300_k_w_per_m_k": [0.927, 0.9, 0.919], "by_temperature_w_per_m_k": {"100 K": 0.423, "150 K": 0.604, "200 K": 0.739, "250 K": 0.84, "300 K": 0.915, "400 K": 1.01, "500 K": 1.07, "600 K": 1.11}}, "dielectric_response": {"method": "Perturbation theory in r²SCAN+rVV10 by our DFT code, on a shifted 2×2×2 mesh, with the ions' part from the harmonic modes at Γ. One soft mode can dominate that part in a cell.", "known_error": "These weren't themselves checked against measurements. In 356 oxide cells both constants were a median 2% above those of a method in VASP, whose static constant erred by about 25% against measured oxides. That one was 1.6 to 1.8 times too high for five of nine films with much La or Zr, and only 0.4 to 0.6 of the four highest measured constants, those of Nb₂O₅, SrTa₂O₆, LaLuO₃ and a bismuth borate.", "electronic_dielectric_constant": 4.61, "static_dielectric_constant": 21.4, "mean_born_charges_e": {"Al": 3.5, "O": -2.48, "Ta": 6.19, "Ti": 5.01}}, "run_times": ["r²SCAN+rVV10 relaxation, perturbation theory with a field and Allen–Feldman sums in our DFT code (103 atoms): 589 s on 16 vCPUs (AMD EPYC)."]}